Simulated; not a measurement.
{"formula": "Ti2CrRh9", "space_group": "P4/mmm", "property": "orbital make-up of the electronic states", "method": {"name": "r²SCAN, with Löwdin's projections of the states", "program": "our DFT code", "known_error": "In our tests on 61 crystals, our DFT code and VASP agreed within 0.05 eV on a centre and 1 point on a share nine times in ten, but another choice of orbitals often changes a share by 10 to 60% of itself, and typically moves a centre by 0.1 eV, or by 0.3 for an early metal's d and 0.7 for a metal's p."}, "notes": ["Our DFT code projects the states on free atoms' orbitals, made orthogonal by Löwdin's method, and our own script averages over energy, so counts and shares are approximate.", "A shell's centre is the mean energy of the middle 80% of its filled states, over all its element's atoms, and its marks are the means around their 10% and 90% points. Its count includes its share of the bonds, so a formally empty shell has one too.", "Energies are from the Fermi level, and states are counted down to −12 eV, or −17 for Ti 3d and Cr 3d. A shell may have gaps between its marks, so its centre is a mean and needn't be a level. Weight in a distant band can pull a mark far out, and the centre too.", "Densities of states are of both spins, and are converged to about 5%, except beside narrow peaks and in dips. Those at the Fermi level are averaged over about 0.1 eV, so beside a steep edge they take in its tail.", "The rest of the states lies in shells that aren't named, such as most elements' outer s, or in no orbital, as between the atoms. Most metals' empty p shells aren't projected on, so their neighbours' counts and shares take in part of that weight.", "The remaining notes are on the crystal's structure and ground state.", "r²SCAN puts the magnetic metals Cr, Fe and Co too low in energy beside many of their compounds, so one that has been made can seem unstable, most of all where that element is among its competing phases.", "r²SCAN can give a metal moments that are too large, or that the real one lacks, and can choose the wrong order."], "caution": "The crystal's structure or ground state is in some doubt; see the notes after the results.", "values": {"filled_shells": {"Ti 3d": {"electrons_per_atom": 2.7, "centre_eV": -2.46, "lower_mark_eV": -4.9, "upper_mark_eV": -0.5}, "Cr 3d": {"electrons_per_atom": 4.9, "centre_eV": -2.22, "lower_mark_eV": -4.8, "upper_mark_eV": -0.4}, "Rh 4d": {"electrons_per_atom": 8.2, "centre_eV": -2.94, "lower_mark_eV": -5.0, "upper_mark_eV": -0.8}}, "states_at_the_fermi_level_per_eV_per_atom": 0.78, "mean_states_per_eV_per_atom_in_ranges_from_the_fermi_level": {"−1.5 to 0 eV": 1.24, "−0.3 to 0 eV": 0.88, "0 to 0.3 eV": 0.75, "0 to 1.5 eV": 0.67}, "shares_at_the_fermi_level_percent": {"Rh 4d": 64, "Cr 3d": 12, "Ti 3d": 11, "the rest": 13}, "states_at_the_fermi_level_per_eV_per_atom_of_its_element": {"Ti 3d": 0.5, "Cr 3d": 1.11, "Rh 4d": 0.67}}, "structure": {"cell": {"a": 3.805, "c": 11.44}, "sites": [["Ti", "2g", 0, 0, 0.3343], ["Cr", "1a", 0, 0, 0], ["Rh", "1c", 0.5, 0.5, 0], ["Rh", "2e", 0, 0.5, 0.5], ["Rh", "2h", 0.5, 0.5, 0.3318], ["Rh", "4i", 0, 0.5, 0.1634]], "relaxed_in": "r²SCAN", "starting_structure": "a calculated one from the Alexandria database"}, "ground_state": {"method": "r²SCAN", "program": "our DFT code", "energy_above_hull_meV_per_atom": 9, "magnetic_order": "antiferromagnetic"}, "notes_on_the_results": {"notes": ["Within 1.5 eV of the Fermi level the density of states, per eV and atom and averaged over about 0.1 eV, is highest (1.70) at −1.25 eV. Within 1.5 eV of the Fermi level it is lowest (0.25) at +1.35 eV.", "The remaining notes are on the crystal's structure and ground state.", "A non-collinear magnetic order, of which none was calculated, is likely to be lower.", "In its magnetic order, a distortion shifts atoms by up to 0.01 Å, which is averaged out in the structure that is given."]}, "run_times": {"this_property": ["Our DFT code, r²SCAN single point with density of states (48 atoms, 81 k-points, 510-point k-mesh for the density of states, spin-polarised): 15 min on 16 vCPUs (AMD EPYC)."]}}